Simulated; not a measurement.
{"formula": "Pt2Si", "space_group": "I4/mmm", "property": "Raman spectrum", "method": {"name": "harmonic modes at Γ, from force constants by perturbation theory in r²SCAN", "program": "The DFT code, with our own scripts for the modes and their symmetries", "known_error": "In our tests on 8 metals, half of 23 measured Raman lines were met within 2.1%, but three were 13 to 15% off."}, "notes": ["The lines' areas aren't calculated.", "The k-points can move a metal's low modes far: in our tests a denser mesh raised one by half in one metal, and made a large imaginary one real in another.", "The values leave out spin–orbit coupling."], "caution": "Some of these results are doubtful; see the notes after them.", "values": {"lines_allowed_by_symmetry": 2, "strongest_line_cm-1": null, "strongest_line_percent_of_area": null, "strongest_line_efficiency_1e-9_per_cm_per_sr": null, "total_efficiency_1e-9_per_cm_per_sr": null, "lines": [{"frequency_cm-1": 141, "symmetry": "B1g", "kinetic_energy_and_motion": "Pt 100%"}, {"frequency_cm-1": 180, "symmetry": "Eg", "kinetic_energy_and_motion": "Pt 100%"}], "optical_modes_by_where_symmetry_allows_them": {"Raman": "B1g + Eg", "infrared": "A2u + Eu"}}, "structure": {"cell": {"a": 3.945, "c": 5.952}, "sites": [["Pt", "4d", 0, 0.5, 0.25], ["Si", "2a", 0, 0, 0]], "relaxed_in": "r²SCAN", "starting_structure": "a measured one from the Crystallography Open Database"}, "ground_state": {"method": "r²SCAN", "program": "dft", "energy_above_hull_meV_per_atom": 0, "magnetic_order": "none"}, "notes_on_the_results": {"notes": ["In r²SCAN the crystal has no gap, so any laser would be in resonance.", "A separate calculation of its harmonic spectrum, by frozen waves, found no imaginary mode at its own wavevectors."]}, "run_times": {"this_property": ["r²SCAN DFPT Γ-point phonons with their ground state (3 atoms, 17×17×17 k-mesh): 65 s on 16 vCPUs (AMD EPYC)."]}}